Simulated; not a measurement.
{"title": "CH₃* + H* → CH₄(g), at two neighbouring top atoms (Ga–CH₃ and Ga–H) on otherwise H-covered Al₀.₂₅Ga₀.₇₅N(0001)", "sort": "recombinative desorption", "process": "epitaxy on Al₀.₂₅Ga₀.₇₅N from the vapour, or its doping, pretreatment or contamination", "equation": "CH₃* + H* → CH₄(g)", "surface": "H-covered Al₀.₂₅Ga₀.₇₅N(0001): the face that ends in Ga. Three top atoms in four bear H, except at the reacting site. The site is two neighbouring top atoms (Ga and Ga), of which the first bears CH₃ and the second H. In the equation, * marks a group on the surface.", "series": [{"series": "recombinative desorption, as the crystal changes (reaction: CH₃* + H* → CH₄(g); face: (0001); cover of the other sites: H; site: two neighbouring top atoms)", "what_changes": "the crystal", "here": "Al₀.₂₅Ga₀.₇₅N, at two neighbouring top atoms (Ga–CH₃ and Ga–H), with one top atom in four uncovered"}, {"series": "recombinative desorption, as the reaction changes (crystal: Al₀.₂₅Ga₀.₇₅N; face: (0001); cover of the other sites: H; site: two neighbouring top atoms)", "what_changes": "the reaction", "here": "CH₃* + H* → CH₄(g), at two neighbouring top atoms (Ga–CH₃ and Ga–H), with one top atom in four uncovered"}], "method": {"slab": "The slab has 8 atomic layers, and was built at the weighted mean of the r²SCAN+rVV10 lattice constants of GaN and AlN. Its atoms are in one fixed random arrangement, apart from the site's, and other arrangements would give other values. Its lowest two layers are held, as is the underside's ending of H on three dangling bonds in four and BF₃ on the fourth. The top's reconstruction and cover were chosen, and weren't tested against others. For this record DFT relaxed all but the 45 held atoms of the slab's 129 (Al₁₂Ga₃₆B₃CH₂₀N₄₈F₉), in a periodic cell of 10.94 by 10.94 Å at 120° (1.04 nm²) that is 27.5 Å high.", "dft": "Plane-wave PAW DFT in our DFT code, with a cutoff of 570 eV (around which the plane waves fade out), a 2×2 mesh of k-points shifted from Γ by 0.5 and 0.5 of a step, Gaussian smearing of 0.02 eV and a dipole correction. Each gas is one molecule in a box, at the same cutoff. Structures were converged on r²SCAN+rVV10's own forces, to 0.03 eV/Å unless a doubt says otherwise, by our optimiser, in which a learned potential only chooses the next point. Each energy is then a single point with a search for lower electronic states, magnetic ones included. The values in HSE06-D3(BJ), rev-vdW-DF2, RPBE and ωB97M-V are such single points on r²SCAN+rVV10's structures, and not those methods' own minima or saddles. RPBE has no dispersion term, so can put a state that dispersion binds, as it does a large adsorbed molecule, far too high. The values on a finer k-mesh are single points on the same structures. VASP 6.6.1 repeated r²SCAN+rVV10's single points, with its own PAW datasets and a cutoff of 600 eV.", "search": "Paths were searched with the potential PET-MAD (PET-MAD-S 1.6, learned from r²SCAN without spin), with D3(BJ) added. From 1 choice of reacting atoms it relaxed 96 poses with the bonds half made, tried to climb from 2 of them to saddles, and drove the bonds from 10 other starts, and found 10 paths, repeats included. One of the lowest paths was then tried in DFT. Each saddle has a negative curvature in DFT, and was followed down on both sides. A lower path, or another reaction altogether, may exist.", "zero_point_terms": "They are harmonic, from the vibrations of 12 atoms at and around the reacting bonds, with all the others held. Each is for r²SCAN+rVV10's own states, and needn't suit a method whose value is between others."}, "known_errors": ["This sort of step missed our check against measurements. Against 6 measured barriers to the desorption of H₂ from Si, Ge and diamond, and of HCl and HBr from Ge, with zero-point terms added and the lowest of our mechanisms for each, r²SCAN+rVV10 was off by 0.33 eV on average (15% of their mean size), and too high in 4. On the same structures the error was 0.34 eV (15%) in HSE06-D3(BJ), 0.43 eV (19%) in rev-vdW-DF2, 0.49 eV (21%) in RPBE. Of 8 differences over 0.3 eV between those cases, r²SCAN+rVV10 had the right sign in 8, and was off by 0.63 eV (39%) on average. Most of the references rest on desorption peaks with an assumed prefactor, and are uncertain by about 15%. The largest misses, on diamond, are each for one mechanism. ", "In 94 random steps of this kind, a second search with two to four times the tries found a path more than 0.1 eV lower, or one with no barrier, in 6, where barriers averaged 1.0 eV. Six slower ones hadn't ended, and neither search can find a mechanism that wasn't among its routes.", "On our structures, mostly of non-metals, VASP's single points repeated 133 of r²SCAN+rVV10's barriers to 0.008 eV on average (1% of their mean size), and 159 reaction energies to 0.012 eV (1%). A finer k-mesh moved such values by under 0.01 eV on average (under 1%), and by 0.17 eV at most.", "Energies are electronic ones, extrapolated to no smearing, with no zero-point, thermal or entropy terms and no spin–orbit coupling. They hold for this slab and coverage, and the slab's size wasn't varied for this case."], "reacting_bonds": {"site_and_mechanism": "the two groups join and leave", "bonds_to_form": ["C126–H125"], "bonds_to_break": ["Ga6–C126", "Ga3–H125"]}, "outcome": "One saddle was found on the path.", "values": [{"quantity": "barrier", "definition": "The energy of the saddle less that of the surface before the step.", "eV": {"r²SCAN+rVV10": 2.5, "HSE06-D3(BJ)": 2.59, "rev-vdW-DF2": 2.29, "RPBE": 2.33, "ωB97M-V": 2.83, "r²SCAN+rVV10 on a finer k-mesh": 2.5, "r²SCAN+rVV10 in VASP": 2.49}, "agreement": "The slab's 4 methods with dispersion span 0.54 eV, or 22% of r²SCAN+rVV10's value.", "zero_point_term_to_add_eV": {"r²SCAN+rVV10": -0.08}}, {"quantity": "reverse barrier", "definition": "The energy of the saddle less that of the path's end.", "eV": {"r²SCAN+rVV10": 0.48, "HSE06-D3(BJ)": 0.54, "rev-vdW-DF2": 0.57, "RPBE": 0.66, "ωB97M-V": 0.75, "r²SCAN+rVV10 on a finer k-mesh": 0.48, "r²SCAN+rVV10 in VASP": 0.48}, "agreement": "The slab's 4 methods with dispersion span 0.27 eV, or 56% of r²SCAN+rVV10's value.", "zero_point_term_to_add_eV": {"r²SCAN+rVV10": -0.12}}, {"quantity": "reaction energy", "definition": "The energy of the products apart less that of the surface before the step. It's negative where the step releases energy. The surface after is the lowest of 2 relaxed forms.", "eV": {"r²SCAN+rVV10": 2.12, "HSE06-D3(BJ)": 2.28, "rev-vdW-DF2": 1.96, "RPBE": 1.45, "ωB97M-V": 2.43, "r²SCAN+rVV10 on a finer k-mesh": 2.12, "r²SCAN+rVV10 in VASP": 2.1}, "agreement": "The slab's 4 methods with dispersion agree on the sign, and span 0.47 eV, or 22% of r²SCAN+rVV10's value. RPBE, without dispersion, has the same sign as r²SCAN+rVV10.", "zero_point_term_to_add_eV": {"r²SCAN+rVV10": 0.01}}, {"quantity": "reaction energy before anything leaves", "definition": "The energy of the path's end less that of the surface before the step.", "eV": {"r²SCAN+rVV10": 2.02, "HSE06-D3(BJ)": 2.06, "rev-vdW-DF2": 1.72, "RPBE": 1.66, "ωB97M-V": 2.09, "r²SCAN+rVV10 on a finer k-mesh": 2.02, "r²SCAN+rVV10 in VASP": 2.0}, "agreement": "The slab's 4 methods with dispersion agree on the sign, and span 0.37 eV, or 18% of r²SCAN+rVV10's value. RPBE, without dispersion, has the same sign as r²SCAN+rVV10.", "zero_point_term_to_add_eV": {"r²SCAN+rVV10": 0.04}}, {"quantity": "desorption energy of what leaves", "definition": "The energy of the products apart less that of the path's end. It includes the surface's relaxation afterwards, and no barrier to it was searched for.", "eV": {"r²SCAN+rVV10": 0.09, "HSE06-D3(BJ)": 0.23, "rev-vdW-DF2": 0.24, "RPBE": -0.22, "ωB97M-V": 0.34, "r²SCAN+rVV10 on a finer k-mesh": 0.1, "r²SCAN+rVV10 in VASP": 0.1}, "agreement": "The slab's 4 methods with dispersion agree on the sign, and span 0.25 eV. RPBE, without dispersion, has the opposite sign to r²SCAN+rVV10.", "zero_point_term_to_add_eV": {"r²SCAN+rVV10": -0.03}}], "rate_constants": {"about": "log₁₀ of rates in s⁻¹ over one saddle at one site, by harmonic transition-state theory. Each takes its method's energies, and r²SCAN+rVV10's quantum vibrations of the atoms that the zero-point terms cover, with those under 50 cm⁻¹ raised to that. The spread is that of the methods with dispersion. It isn't the whole error, since tunnelling, other paths, anharmonic motion and the other atoms' entropy are left out. None is given where a barrier is too low for the theory, or from a molecule that the method binds by under 3kT. They haven't been checked against measurements, and aren't rates of growth or etching.", "tables": [{"of": "From the surface before the step over the saddle.", "rates": [{"celsius": 700, "log10_per_second": {"r²SCAN+rVV10": 0.2, "HSE06-D3(BJ)": -0.3, "rev-vdW-DF2": 1.3, "RPBE": 1.1, "ωB97M-V": -1.5}, "spread_in_decades": 2.8}, {"celsius": 900, "log10_per_second": {"r²SCAN+rVV10": 2.4, "HSE06-D3(BJ)": 2.0, "rev-vdW-DF2": 3.3, "RPBE": 3.1, "ωB97M-V": 1.0}, "spread_in_decades": 2.3}, {"celsius": 1100, "log10_per_second": {"r²SCAN+rVV10": 3.9, "HSE06-D3(BJ)": 3.6, "rev-vdW-DF2": 4.7, "RPBE": 4.6, "ωB97M-V": 2.7}, "spread_in_decades": 2.0}]}, {"of": "Backwards from the path's end over the saddle. The molecule can desorb instead, so this doesn't rank gases by how readily they react.", "rates": [{"celsius": 700, "log10_per_second": {"r²SCAN+rVV10": null, "HSE06-D3(BJ)": null, "rev-vdW-DF2": null, "RPBE": null, "ωB97M-V": 8.0}}, {"celsius": 900, "log10_per_second": {"r²SCAN+rVV10": null, "HSE06-D3(BJ)": null, "rev-vdW-DF2": null, "RPBE": null, "ωB97M-V": 8.6}}]}]}, "states": {"about": "All of these are r²SCAN+rVV10's, unless a key names another method. An atom's number is its place in the cell, and a bonded neighbour is any atom within about 1.3 times the sum of the covalent radii, which at a saddle can be a mere contact. Energies count from the surface before the step, with any arriving gas far away. An imaginary wavenumber is from DFT's curvature along a direction that the optimiser's model gave, so its size is a lower limit. Stiff vibrations are the harmonic ones above 1300 cm⁻¹, of the atoms around the reacting bonds alone. Atoms' moments are Hirshfeld's. A slab's gap and edges are those of the whole thin slab at its k-points, surface states and underside included, so they aren't the material's own. Those points omit Γ, so they can overstate even the slab's gap, and serve only to compare states. Where a molecule has no bound empty level, its LUMO is a state of its box. The dipole is the whole cell's, and is positive where its positive end is on top.", "in_order": [{"state": "the surface before the step", "is": "a minimum", "energy_eV": 0.0, "lengths_Å": {"C126–H125": 3.29, "Ga6–C126": 1.96, "Ga3–H125": 1.54}, "stiff_vibrations_per_cm": [1440, 1448, 2007, 3044, 3108, 3137], "bonded_neighbours_Å": {"Ga3": "H125 1.54, N17 1.97, N13 1.99, N15 1.99", "Ga6": "C126 1.96, N17 1.98, N16 2.00, N20 2.00", "H125": "Ga3 1.54", "C126": "H129 1.09, H127 1.09, H128 1.09, Ga6 1.96"}, "bader_charges_e": {"Ga3": 1.49, "Ga6": 1.53, "H125": -0.36, "C126": -0.42}, "gap_eV": {"r²SCAN+rVV10": 3.49, "HSE06-D3(BJ)": 4.39}, "band_edges_from_the_vacuum_eV": {"r²SCAN+rVV10": {"highest_filled": -7.46, "lowest_empty": -3.97}, "HSE06-D3(BJ)": {"highest_filled": -7.98, "lowest_empty": -3.59}}, "dipole_e_Å": 0.44}, {"state": "the path's start", "is": "a minimum", "energy_eV": 0.0, "lengths_Å": {"C126–H125": 3.22, "Ga6–C126": 1.96, "Ga3–H125": 1.54}}, {"state": "the saddle", "is": "a saddle", "energy_eV": 2.5, "lengths_Å": {"C126–H125": 1.35, "Ga6–C126": 2.18, "Ga3–H125": 1.96}, "angles_deg": {"Ga6–C126–H125": 70, "Ga3–H125–C126": 169}, "imaginary_wavenumber_per_cm": 1050, "stiff_vibrations_per_cm": [1426, 1447, 1475, 2846, 3065, 3145], "bonded_neighbours_Å": {"Ga3": "H125 1.96, N13 2.10, N15 2.10, N17 2.11", "Ga6": "N17 1.89, N16 1.94, N20 1.96, C126 2.18", "H125": "C126 1.35, Ga3 1.96", "C126": "H128 1.09, H127 1.09, H129 1.11, H125 1.35, Ga6 2.18"}, "bader_charges_e": {"Ga3": 0.85, "Ga6": 1.63, "H125": 0.09, "C126": -0.43}, "gap_eV": {"r²SCAN+rVV10": 1.49, "HSE06-D3(BJ)": 2.06}, "dipole_e_Å": 0.63}, {"state": "the path's end", "is": "a minimum", "energy_eV": 2.02, "lengths_Å": {"C126–H125": 1.1, "Ga6–C126": 2.71, "Ga3–H125": 2.68}, "stiff_vibrations_per_cm": [1312, 1367, 1531, 1540, 2918, 3030, 3103, 3170], "bonded_neighbours_Å": {"Ga3": "N15 2.17, N13 2.18, N17 2.23", "Ga6": "N17 1.85, N16 1.90, N20 1.91", "H125": "C126 1.10", "C126": "H128 1.09, H127 1.09, H129 1.10, H125 1.10"}, "bader_charges_e": {"Ga3": 0.65, "Ga6": 1.63, "H125": 0.01, "C126": -0.08}, "gap_eV": {"r²SCAN+rVV10": 1.28, "HSE06-D3(BJ)": 1.84}, "dipole_e_Å": 0.61}, {"state": "the surface after the step", "is": "a minimum", "bonded_neighbours_Å": {"Ga3": "N17 1.97, N13 2.00, N15 2.02", "Ga6": "N17 1.98, N16 2.00, N20 2.02"}, "bader_charges_e": {"Ga3": 1.13, "Ga6": 1.12}, "moments_muB": {"cell": 0.0, "Ga6": -0.53, "Ga3": 0.52}, "gap_eV": {"r²SCAN+rVV10": 1.42, "HSE06-D3(BJ)": 1.9}, "band_edges_from_the_vacuum_eV": {"r²SCAN+rVV10": {"highest_filled": -5.58, "lowest_empty": -4.16}, "HSE06-D3(BJ)": {"highest_filled": -5.74, "lowest_empty": -3.84}}, "dipole_e_Å": 0.4}, {"state": "the leaving gas", "is": "a molecule of CH₄", "lengths_Å": {"C126–H125": 1.09}, "bonded_neighbours_Å": {"H125": "C126 1.09", "C126": "H128 1.09, H129 1.09, H125 1.09, H127 1.09"}, "bader_charges_e": {"H125": 0.0, "C126": 0.02}, "homo_lumo_gap_eV": {"r²SCAN+rVV10": 9.73, "HSE06-D3(BJ)": 10.18}}]}, "structures": {"about": "Positions in Å of the reacting groups and the atoms that hold them, with the vacuum along +z. The slab is periodic in its plane, so two bonded atoms may be printed a cell apart. The minima and saddles are r²SCAN+rVV10's.", "the path's start": "Ga3 0.91 1.61 16.48; Ga6 3.63 3.17 16.50; N13 1.80 0.00 15.72; N15 -0.92 1.53 15.71; N16 4.58 1.60 15.71; N17 1.80 3.19 15.73; N20 4.57 4.72 15.66; H125 0.88 1.57 18.02; C126 3.68 3.10 18.45; H127 2.94 3.79 18.88; H128 3.42 2.09 18.80; H129 4.67 3.34 18.84", "the saddle": "Ga3 0.97 1.62 16.72; Ga6 3.57 3.15 16.31; N13 1.79 -0.02 15.70; N15 -0.90 1.52 15.75; N16 4.57 1.60 15.72; N17 1.79 3.24 15.65; N20 4.56 4.72 15.68; H125 2.40 2.29 17.88; C126 3.45 2.89 18.47; H127 2.79 3.41 19.15; H128 3.87 1.99 18.93; H129 4.32 3.57 18.37", "the path's end": "Ga3 0.88 1.57 16.88; Ga6 3.60 3.16 16.12; N13 1.79 -0.03 15.72; N15 -0.95 1.51 15.71; N16 4.59 1.59 15.74; N17 1.80 3.24 15.71; N20 4.58 4.74 15.66; H125 2.86 2.68 18.30; C126 3.71 3.14 18.83; H127 3.28 3.84 19.54; H128 4.28 2.35 19.32; H129 4.42 3.71 18.22"}, "run_times": ["relaxations with the learned potential PET-MAD and D3(BJ) (129 atoms): 46 s on 8 vCPUs (AMD EPYC).", "search for the step's paths with the learned potential PET-MAD and D3(BJ) (129 atoms): 1,345 s on 16 vCPUs (Intel Xeon).", "r²SCAN+rVV10 relaxation in our DFT code, with the learned potential PET-MAD choosing the steps, 4 runs (124 to 129 atoms): 104 to 355 s each on 16 vCPUs (AMD EPYC).", "r²SCAN+rVV10 single point in our DFT code, with a search for lower electronic states, 9 runs (124 to 129 atoms): 198 to 435 s each on 16 vCPUs (AMD EPYC, Intel Xeon).", "r²SCAN+rVV10 search for saddles and their ends in our DFT code, with the learned potential PET-MAD choosing the steps (129 atoms): 3,113 s on 16 vCPUs (AMD EPYC).", "r²SCAN+rVV10 relaxation of a molecule in our DFT code, with the learned potential PET-MAD choosing the steps (5 atoms): 24 s on 8 vCPUs (AMD EPYC).", "r²SCAN+rVV10 single point of a molecule in our DFT code, with a search for lower electronic states, 2 runs (5 atoms): 23 to 33 s each on 8 vCPUs (AMD EPYC).", "rev-vdW-DF2 single point of a molecule in our DFT code, with a search for lower electronic states (5 atoms): 18 s on 8 vCPUs (AMD EPYC).", "RPBE single point of a molecule in our DFT code, with a search for lower electronic states (5 atoms): 10 s on 8 vCPUs (AMD EPYC).", "HSE06-D3(BJ) single point of a molecule in our DFT code, with a search for lower electronic states (5 atoms): 15 s on 8 vCPUs (AMD EPYC).", "ωB97M-V single point of a molecule in our DFT code, with a search for lower electronic states (5 atoms): 41 s on 8 vCPUs (AMD EPYC).", "rev-vdW-DF2 single point in our DFT code, with a search for lower electronic states (129 atoms): 145 s on 16 vCPUs (AMD EPYC).", "RPBE single point in our DFT code, with a search for lower electronic states (129 atoms): 123 s on 16 vCPUs (AMD EPYC).", "HSE06-D3(BJ) single point in our DFT code, with a search for lower electronic states (129 atoms): 24 s on one H200.", "ωB97M-V single point in our DFT code, with a search for lower electronic states (129 atoms): 69 s on one H200.", "rev-vdW-DF2 single points on 3 structures in our DFT code, with a search for lower electronic states (129 atoms): 571 s on 16 vCPUs (AMD EPYC).", "RPBE single points on 3 structures in our DFT code, with a search for lower electronic states (129 atoms): 420 s on 16 vCPUs (AMD EPYC).", "HSE06-D3(BJ) single points on 3 structures in our DFT code, with a search for lower electronic states (129 atoms): 71 s on one H200.", "ωB97M-V single points on 3 structures in our DFT code, with a search for lower electronic states (129 atoms): 212 s on one H200.", "r²SCAN+rVV10 single points on 3 structures in our DFT code, with a search for lower electronic states (129 atoms): 760 s on 32 vCPUs (AMD EPYC).", "r²SCAN+rVV10 force constants by finite differences in our DFT code, 4 runs (124 to 129 atoms): 1,232 to 2,780 s each on 16 vCPUs (AMD EPYC).", "r²SCAN+rVV10 force constants by finite differences in our DFT code (5 atoms): 73 s on 8 vCPUs (AMD EPYC)."]}